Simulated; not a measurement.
{"film": "amorphous In–Ga–Zn oxide (In:Ga:Zn = 2:1:2)", "defect": "a proton", "series": "Protons in whole cells of amorphous In–Ga–Zn oxides, from film to film", "method": "Plane-wave PAW DFT in our DFT code, at the one k-point (¼, ¼, ¼) and at the film's own fixed lattice. r²SCAN found the structures, with the middle of a smooth cutoff at 330 eV in the searches and then at 540 eV. HSE06, DD-PBE0 and HISS are single points at those structures, at 510 eV. DD-PBE0 has 1/ε∞ = 0.265 of exact exchange, by the film's calculated ε∞, and HISS is a double range-separated hybrid. An even number of electrons was relaxed without spin, and then tested for a lower magnetic state in r²SCAN, but not in the hybrids. \"HSE06, relaxed\" has each structure converged again in HSE06. The search alone was at the k-point (½, ½, ½). A site is named by the metals about its O in the perfect film. The proton was relaxed from three starts on every O, and from more on the lower ones, with no anneal of the film. The hydride was relaxed in holes throughout the cell, and again about the lowest. A minimum or a hop wasn't kept if its atoms that move over 0.5 Å are 20 or more, and form a chain across the cell, and so join their own images. A glass can relax for good when it's disturbed. So at low or limiting minima the defect was undone and the film relaxed, and any gain of over 0.05 eV was added back there, and at each minimum that is nearer to that film than to the first. That test can miss a gain, so a low site may still owe some of its depth to one. It can also find a gain that a form hadn't taken, which puts that form too high. H⁻ was also searched at a few single sites of the same cell, at (¼, ¼, ¼) and with its hops. The lowest of those forms count too where, after tests for a chain and for a gain, they lie clearly under the others in r²SCAN or in a hybrid's single point. At −1, H was also searched throughout the cell as a hydroxyl beside two electrons that metals trap, mostly by drawing two metals together as the O between them made way. That search was at (¼, ¼, ¼), and passed over any form whose undoing left the glass itself lower. Each such form has its own correction for images. It had no hops, so how fast it arises is unknown. The table's energies are r²SCAN single points at 540 eV on the search's structures. An O's lowest minimum may also be one that the search for hops came upon, and the low sites were searched hardest. The cell's lowest were relaxed again at 540 eV. A linear fit of ours, of the hybrids' energies to interatomic distances, then picked any further minima of charge +1 that a hybrid might put under the lowest, and up to three of those were converged too. One was passed over if it lay in another relaxed film, or if its own or a neighbour's undoing showed a gain in r²SCAN, or by that fit one of over half its depth in a hybrid. No value is the fit's. A formation energy has the Fermi level at the same method's conduction edge, with the atoms at rest, counts O from ½O₂ and H from ½H₂, and has Kumagai and Oba's correction for a charge's images, as the mean over the cell's converged structures at that charge. The level is the Fermi level at which the lowest forms that were found at the two charges tie, wherever they lie in the cell. It's counted from that edge, so one in the gap is negative. Lengths, charges and harmonic wavenumbers are r²SCAN's. In, Ga and Zn count as bonded to O within 2.65, 2.35 and 2.5 Å, and to H within 2.45, 2.2 and 2.25. A bond to O is broken or made if it passes that by 0.15 Å on both sides.", "film's_making": "The film is modelled by 7 cubic, periodic and stoichiometric cells of 161 atoms, with no surface and no hydrogen of their own. A learned potential cooled each from a melt, at 10 K/ps from 1,900 to 700 K, at no pressure. 1 more of this film's cells was dropped for beginning to crystallise. r²SCAN relaxed the cells to zero pressure, though a cube keeps a shear stress of about 1 GPa, and aged them: it put a vacancy (neutral, and +2) or a proton at each O, or a hydride beside each metal atom, relaxed, undid that and relaxed again, and kept any form that was over 0.04 eV lower with no O–O or metal–metal bond. A wider search can still find lower ones. A sputtered or ALD film isn't made so, and its structure may differ.", "known_errors": "In six cells of different compositions, r²SCAN's search for the proton went on with more starts at every O and about 70% more hops, which lowered the lowest site in one, by 0.06 eV. An anneal by a learned potential, of 32 ps at up to 900 K, then led to a deeper site in two, by 0.12 and 0.18 eV (9 and 15% of the long-range barrier), or in all six, by up to 0.5, if changes that span the cell count. None of those cells was of lowered density. Some of a site's depth in a hybrid may be a gain of the film's that r²SCAN lacks. The remaining tests were of defects at single sites in such films. Forms in five compositions were relaxed again in cells eight times as large, in r²SCAN at the lower cutoff and with no new search. Some bare vacancies then gave their electrons to the band, and fell by 0.4 to 1.5 eV (30% of r²SCAN's gap or more), so the small cell can hold forms that a film wouldn't. They were all three neutral ones whose filled level lay within 0.3 eV of the conduction edge, three of 13 from there to 0.7, and seven of nine at +1 within 0.6, but none of 13 deeper forms. With electrons kept at the defect, 39 levels moved by 0.05 eV (root mean square; 4% of that gap), and 81 formation energies by 0.06, but 20 others, in which more than five atoms move over 0.5 Å, by 0.18 (15%). At the same structures, 16 r²SCAN levels differed in VASP by 0.04 eV, and 40 formation energies by 0.07 (root mean squares; 3 and 5% of the gap). From each method's conduction edge, 29 levels lay on average 0.57 eV higher in r²SCAN than in the RPA with G₀W₀'s edge, and 0.40 higher in HSE06 (19 and 14% of G₀W₀'s gap). DD-PBE0's and HISS's differed from the RPA's by 2 and 5% of it (root mean squares), though their gaps are 17% wider. Those tests were made before the hydroxyl was searched at −1. With about twice the starts its energy stayed within 0.05 eV at 17 of 24 sites, fell at six, by up to 0.3 eV (about 25% of r²SCAN's gap), and rose at one, by 0.4. A site then also starts from the whole cell's other minima, which lowered about one in eight, by a median of 0.3 eV and up to 1.2. Others may be missed by as much. In cells eight times as large, 20 forms with two electrons trapped beside one H were relaxed again too. Five of the nine whose filled level lay over r²SCAN's conduction edge or within 0.3 eV of it gave them to the band, but none of 11 deeper ones. With their electrons kept, their levels moved by 0.05 eV (root mean square; 3% of r²SCAN's gap). With the hydroxyl, 13 r²SCAN levels differed in VASP by 0.02 eV (2% of the gap), and 11 lay on average 0.57 eV over the RPA's, HSE06's 0.36 over, DD-PBE0's 0.04 under and HISS's 0.06 over (19, 12, 1 and 2% of G₀W₀'s gap). The correction for images puts its whole charge at the H, which by a model of two point charges lowers its level by about 0.02 eV.", "lab_check": "We found no measured thermodynamic level or formation energy of this defect in an amorphous film, so those and their trends with composition are unchecked. r²SCAN and HSE06 make H a shallow donor in crystalline ZnO, In₂O₃ and β-Ga₂O₃, as H or muonium is observed to be, while DD-PBE0 and HISS put its (+1/−1) level 0.3 eV under β-Ga₂O₃'s conduction edge. In dense amorphous InGaZnO₄ each method makes the lowest H⁺ stabler than the lowest H⁻ up to the conduction edge, in all eight cells, and in HSE06 no neutral atom was stable at any of 58 sites, as measured carriers and muons imply. A hydroxyl beside two trapped electrons, which was searched after that check, is stabler than the cell's lowest H⁺ at the edge in one of them in DD-PBE0 and HISS, and in none in r²SCAN or HSE06. With no bar set, H⁻'s filled level there (at the 50 or so sites where it stood out from the valence band) was on average 27% shallower in HSE06 than a measured state that grows with H but may be OH's, and 3 to 6% deeper in HISS and DD-PBE0. Five of hydrogen's harmonic wavenumbers in crystalline ZnO and In₂O₃ were 5.3% from measured ones in r²SCAN (root mean square, with the stretches' anharmonicity taken out), which just misses our bar of 5%. HSE06's gap of amorphous InGaZnO₄ is 21% under measured ones, and DD-PBE0's and HISS's are 8 to 9% over.", "cell": {"name": "cell 7", "atoms": "In28 Ga14 Zn28 O91", "side_Å": 12.69, "film's_density_g/cm³": 6.03, "defects_per_cm³": "5e+20"}, "table_in_r²SCAN": {"columns": "the O and its metals; and at its lowest minimum, H's distances to that O and to the next in Å, the furthest move of an atom of the film in Å, and the energy. Energies are in eV, over the table's lowest.", "rows": ["70 InZn3 1.006 1.69 1.0 0.57", "71 In2Ga 0.984 2.05 1.1 0.73", "72 InZn3 0.982 2.04 1.1 0.75", "73 In2Zn2 1.017 1.57 1.3 0.53", "74 In3 0.980 1.86 0.9 0.30", "75 In3Zn 0.977 2.07 0.5 1.90", "76 InGaZn 0.996 1.73 0.4 0.87", "77 In3 0.984 1.77 1.1 0.76", "78 In3Zn 0.995 1.69 0.4 0.49", "79 In2Ga2 1.038 1.53 0.5 1.31", "80 InGaZn2 0.972 2.28 0.5 1.50", "81 InGaZn2 1.012 1.57 1.6 0.13", "82 In2Zn2 0.969 2.06 0.6 0.66", "83 InZn2 0.980 2.03 0.6 0.57", "84 In2Ga2 1.051 1.49 0.5 1.83", "85 In3Zn 1.022 1.56 1.2 1.12", "86 In2GaZn 0.987 1.76 1.1 1.20", "87 InGaZn 1.000 1.67 1.1 0.16", "88 InGaZn2 0.988 1.85 0.9 0.60", "89 In3Zn 0.973 1.95 0.5 1.07", "90 In2GaZn 1.003 1.64 0.8 1.04", "91 InZn3 0.967 2.45 1.1 0.91", "92 InZn3 0.968 2.20 0.7 1.19", "93 In4 0.988 1.90 1.1 0.75", "94 InZn3 0.971 2.26 0.2 0.81", "95 In2Zn 0.972 2.37 0.5 0.85", "96 In2Zn 0.975 2.19 0.9 0.43", "97 In3Ga 0.982 1.88 0.6 0.78", "98 InGaZn2 1.026 1.53 0.9 0.28", "99 InGaZn2 0.982 1.86 0.3 0.75", "100 Ga2Zn 1.019 1.65 0.7 1.21", "101 In2Zn 0.972 2.31 0.2 0.49", "102 In2Zn2 1.036 1.48 0.9 0.53", "103 InZn2 0.969 2.35 0.6 1.13", "104 In3Ga 0.973 2.17 1.2 0.37", "105 In2Zn 0.977 1.72 0.8 0.90", "106 InGaZn2 0.985 1.70 0.8 1.20", "107 In3Ga 0.994 1.69 0.7 0.81", "108 In2Zn2 1.006 1.66 1.1 0.90", "109 In2Ga 1.004 1.60 0.3 1.14", "110 In2Zn 0.966 2.58 1.2 0.78", "111 In3Ga 0.986 1.88 0.6 1.26", "112 Ga2Zn 1.060 1.52 1.1 1.54", "113 InGaZn 0.975 2.14 0.7 0.39", "114 Ga2Zn2 0.964 2.47 1.3 0.69", "115 In2Zn2 0.968 2.22 0.5 0.72", "116 InZn3 0.976 2.26 0.8 0.81", "117 GaZn3 1.017 1.60 0.7 0.53", "118 InGaZn 0.993 1.91 0.6 0.88", "119 In3Ga 1.002 1.67 0.9 0.34", "120 In2Ga 1.027 1.67 0.3 1.35", "121 InZn3 0.990 1.80 0.5 1.40", "122 InZn3 0.977 2.07 0.9 0.21", "123 In2Zn2 0.976 2.01 0.7 1.11", "124 In2Ga 0.979 2.41 0.2 1.22", "125 InGaZn 0.998 1.93 0.7 1.33", "126 In2GaZn 0.974 2.27 0.8 1.22", "127 InGaZn2 0.977 2.11 1.6 1.01", "128 InGaZn2 0.977 1.99 1.2 0.46", "129 In2Zn2 0.972 2.25 0.5 0.53", "130 InGa2 0.980 2.31 1.1 1.24", "131 In2GaZn 0.978 1.93 0.5 0.75", "132 GaZn3 1.005 1.69 0.5 1.15", "133 InGaZn2 1.013 1.59 0.8 1.52", "134 In2GaZn 1.010 1.64 0.3 1.38", "135 InGaZn 0.969 2.60 0.8 0.73", "136 In2Zn 0.984 1.93 1.0 0.51", "137 InGaZn2 0.966 2.30 1.0 0.42", "138 In2Zn 1.026 1.55 0.9 0.29", "139 In2Ga2 0.981 1.96 0.5 1.07", "140 InGaZn 1.032 1.53 1.1 0.66", "141 In2Ga 0.984 2.12 0.5 1.41", "142 InGaZn2 0.984 1.91 1.5 0.81", "143 InGaZn2 0.979 2.17 1.6 1.14", "144 InZn2 0.967 2.44 1.3 0.22", "145 Ga2Zn2 0.966 2.44 0.5 1.08", "146 In2GaZn 0.987 1.93 1.0 1.00", "147 In4 0.996 1.74 0.6 1.44", "148 In3Zn 0.976 2.19 0.3 1.51", "149 In2Ga2 0.976 2.05 0.5 0.97", "150 In3Zn 1.001 1.78 0.6 1.14", "151 In2Zn2 0.967 2.41 0.9 0.60", "152 InZn2 1.009 1.66 0.9 0.97", "153 In3Ga 0.974 1.97 0.7 0.76", "154 In2GaZn 0.974 2.40 0.8 1.00", "155 InZn2 0.981 1.81 1.2 0.00", "156 InGaZn 0.973 2.27 0.2 0.64", "157 In2GaZn 0.980 1.83 0.7 0.66", "158 InGa2Zn 0.976 2.17 0.8 1.34", "159 In2GaZn 0.992 1.84 0.5 0.67", "160 In2Ga 0.970 2.40 0.8 0.92"], "mean_eV": 0.87, "standard_deviation_eV": 0.39, "mean_by_metals_eV": {"InZn2": "0.58 at 5 sites", "In2Zn": "0.61 at 7 sites", "In2Zn2": "0.70 at 8 sites", "InGaZn": "0.71 at 8 sites", "In3Ga": "0.72 at 6 sites", "InGaZn2": "0.82 at 12 sites", "InZn3": "0.83 at 8 sites", "In2GaZn": "0.99 at 9 sites", "In2Ga": "1.13 at 6 sites", "In3Zn": "1.20 at 6 sites", "In2Ga2": "1.30 at 4 sites"}}, "cell's_gap_eV": {"r²SCAN": 1.11, "HSE06": 2.23, "DD-PBE0": 3.07, "HISS": 3.14, "HSE06, relaxed": 2.27}, "lowest_at_charge_+1": [{"site": "O 155 (InZn2)", "its_metals_in_the_perfect_film_(and_how_many_O_each_has)": "Zn at 1.92 Å (4 O), Zn at 2.00 Å (4 O), In at 2.05 Å (6 O)", "hydrogen_is": "a hydroxyl", "hydrogen": [{"nearest_O_Å": 0.981, "next_O_Å": 1.81, "between_those_O_Å": 2.78, "nearest_O's_metals": "Zn at 1.99 Å (4 O), In at 2.07 Å (6 O)", "Bader_charge_e": 0.61}], "H's_wavenumbers_cm⁻¹": [3375, 1059, 745], "film's_change": {"furthest_move": "Zn by 1.23 Å", "move_over_0.5_Å": "2 Zn and 1 O", "bonds_broken": "1 In–O, 1 Ga–O and 3 Zn–O", "bonds_made": "3 Zn–O"}, "atoms_within_3.5_Å_xyz": "H 0.00 0.00 0.00; O -0.01 0.96 0.18; O 0.01 -1.68 -0.66; O 0.10 -1.20 2.26; Zn -1.15 2.04 -1.06; Zn -1.17 -2.09 0.94; In 1.78 1.78 0.82; In -0.59 -0.93 -2.56; O -0.36 1.28 -2.62; In 2.24 -1.88 -0.78; O -2.92 -0.93 0.64; Zn 1.62 1.07 -2.47; O 3.26 -0.05 0.28; O 1.89 -0.87 -2.62; Ga -0.38 0.23 3.34; O 0.48 1.76 2.84; O -3.04 1.47 -0.46", "formation_energy_eV": {"r²SCAN": -1.47, "HSE06": -1.37, "DD-PBE0": -1.03, "HISS": -1.13, "HSE06, relaxed": -1.33}}, {"site": "O 81 (InGaZn2)", "its_metals_in_the_perfect_film_(and_how_many_O_each_has)": "Zn at 1.91 Å (4 O), Ga at 1.94 Å (4 O), Zn at 1.99 Å (4 O), In at 2.24 Å (5 O)", "hydrogen_is": "a hydroxyl", "hydrogen": [{"nearest_O_Å": 1.011, "next_O_Å": 1.57, "between_those_O_Å": 2.57, "nearest_O's_metals": "Zn at 1.93 Å (4 O), Zn at 2.00 Å (4 O), In at 2.27 Å (6 O)", "Bader_charge_e": 0.64}], "H's_wavenumbers_cm⁻¹": [2813, 1242, 1048], "film's_change": {"furthest_move": "Zn by 1.60 Å", "move_over_0.5_Å": "2 Zn, 6 O, 1 Ga and 2 In", "bonds_broken": "3 In–O, 2 Ga–O and 4 Zn–O", "bonds_made": "3 In–O, 1 Ga–O and 4 Zn–O"}, "atoms_within_3.5_Å_xyz": "H 0.00 0.00 0.00; O -0.58 -0.83 -0.01; O 1.08 1.12 -0.23; Zn -2.37 -0.12 0.21; Zn -0.21 -1.69 -1.77; In 2.66 -0.30 -0.41; In 0.29 -2.51 1.24; O 1.68 -1.56 -1.78; O -2.13 1.85 0.80; Ga 1.27 2.55 0.90; O 2.20 -1.71 1.19; O 0.24 1.89 2.46; Zn 1.55 2.22 -1.81; O -0.17 -1.28 3.00; O -1.71 1.78 -2.32", "formation_energy_eV": {"r²SCAN": -1.33, "HSE06": -1.23, "DD-PBE0": -0.89, "HISS": -1.01, "HSE06, relaxed": -1.2}}, {"site": "O 87 (InGaZn)", "its_metals_in_the_perfect_film_(and_how_many_O_each_has)": "Ga at 1.93 Å (5 O), Zn at 2.00 Å (4 O), In at 2.10 Å (5 O)", "hydrogen_is": "a hydroxyl", "hydrogen": [{"nearest_O_Å": 0.999, "next_O_Å": 1.67, "between_those_O_Å": 2.66, "nearest_O's_metals": "Ga at 2.00 Å (5 O), In at 2.13 Å (5 O), In at 2.48 Å (5 O)", "Bader_charge_e": 0.63}], "H's_wavenumbers_cm⁻¹": [3019, 1127, 951], "film's_change": {"furthest_move": "Zn by 1.14 Å", "move_over_0.5_Å": "2 Zn, 2 In and 3 O", "bonds_broken": "2 In–O and 2 Zn–O", "bonds_made": "3 In–O and 2 Zn–O"}, "atoms_within_3.5_Å_xyz": "H 0.00 0.00 0.00; O -0.62 0.11 0.78; O 0.94 0.01 -1.38; Zn 0.25 -1.81 -1.69; Ga -0.27 -1.26 2.19; Zn -0.34 1.42 -2.09; O 1.40 -0.33 2.20; O 0.76 -2.57 -0.04; In 0.92 1.64 1.97; In -2.02 1.71 0.65; O -2.19 1.18 -1.46; O -0.01 2.82 -0.82; O -1.54 -2.48 1.53; Zn -2.54 -0.58 -2.04; Ga 2.55 -2.35 0.02", "formation_energy_eV": {"r²SCAN": -1.3, "HSE06": -1.3, "DD-PBE0": -0.98, "HISS": -1.2, "HSE06, relaxed": -1.28}}], "lowest_H⁻_at_charge_−1,_from_148_starts": [{"hydrogen_is": "H on metal", "hydrogen": [{"nearest_O_Å": 2.534, "its_metals": "In at 1.81 Å (4 O), Zn at 1.90 Å (4 O)", "Bader_charge_e": -0.41}], "H's_wavenumbers_cm⁻¹": [1488, 744, 722], "film's_change": {"furthest_move": "O by 1.34 Å", "move_over_0.5_Å": "4 O, 2 Zn and 1 In", "bonds_broken": "3 In–O and 3 Zn–O", "bonds_made": "1 In–O and 4 Zn–O"}, "atoms_within_3.5_Å_xyz": "H 0.00 0.00 0.00; In 0.04 0.67 1.68; Zn -0.46 1.12 -1.46; O -2.00 -0.35 -1.51; O 1.30 1.75 -1.43; Ga -2.70 0.44 0.06; O -2.09 0.19 1.78; Zn -0.99 -2.00 -1.72; O -1.94 2.13 -0.45; O 0.01 -2.94 -0.45; O 1.86 1.70 1.61; O 1.03 -0.65 3.01", "formation_energy_eV": {"r²SCAN": 0.63, "HSE06": 0.43, "DD-PBE0": 0.06, "HISS": 0.02, "HSE06, relaxed": 0.4}, "notes": ["It came from the search at a single site, whose runs are in that one's record.", "The film doesn't go back once this form is undone, but in r²SCAN stays 0.14 eV over where it began, which could hide a gain of its own."]}, {"hydrogen_is": "H on metal", "hydrogen": [{"nearest_O_Å": 2.583, "its_metals": "In at 1.80 Å (5 O)", "Bader_charge_e": -0.44}], "H's_wavenumbers_cm⁻¹": [1508, 628, 543], "film's_change": {"furthest_move": "O by 0.42 Å"}, "atoms_within_3.5_Å_xyz": "H 0.00 0.00 0.00; In -0.10 1.19 1.35; Zn -1.02 -1.23 -1.85; O -0.13 -2.46 -0.77; O -2.07 0.43 -1.71; Zn -0.69 1.95 -1.81; O -2.23 0.66 1.67; O -1.46 2.51 -0.09; Ga -2.75 1.10 -0.05; In -0.26 -2.69 1.21; O 0.93 -0.09 2.83; O 1.14 2.28 -1.68; O 1.73 2.24 1.36", "formation_energy_eV": {"r²SCAN": 0.91, "HSE06": 0.77, "DD-PBE0": 0.4, "HISS": 0.4, "HSE06, relaxed": 0.73}}, {"hydrogen_is": "H on metal", "hydrogen": [{"nearest_O_Å": 2.45, "its_metals": "Zn at 1.60 Å (3 O), In at 1.95 Å (4 O), Zn at 2.23 Å (4 O)", "Bader_charge_e": -0.42}], "H's_wavenumbers_cm⁻¹": [1661, 906, 596], "film's_change": {"furthest_move": "O by 1.72 Å", "move_over_0.5_Å": "1 O and 1 In", "bonds_broken": "1 Zn–O", "bonds_made": "1 In–O"}, "atoms_within_3.5_Å_xyz": "H 0.00 0.00 0.00; Zn 1.19 -0.84 -0.66; In 0.03 0.45 1.90; Zn -0.72 1.92 -0.88; O 0.07 2.30 0.84; O -2.65 -1.13 0.17; O 0.30 -2.24 -1.81; O -0.16 -1.74 2.34; O 0.26 1.57 -2.55; O 1.94 -2.30 0.46; O -2.31 1.05 -1.90; O 2.31 -0.43 -2.29; O 1.98 0.08 2.66", "formation_energy_eV": {"r²SCAN": 1.07, "HSE06": 1.08, "DD-PBE0": 0.73, "HISS": 0.86, "HSE06, relaxed": 1.04}}], "level_(+1/−1)_with_H⁻_alone_at_−1,_from_the_conduction_edge_eV": {"r²SCAN": 1.05, "HSE06": 0.9, "DD-PBE0": 0.54, "HISS": 0.61, "HSE06, relaxed": 0.87}, "methods_agree_on_its_sign": true, "lowest_hydroxyls_beside_two_trapped_electrons_at_charge_−1,_from_404_starts": [{"hydrogen_is": "a hydroxyl", "hydrogen": [{"nearest_O_Å": 0.995, "next_O_Å": 1.68, "between_those_O_Å": 2.67, "nearest_O's_metals": "In at 2.22 Å (3 O), In at 2.25 Å (6 O), Zn at 2.26 Å (5 O)", "Bader_charge_e": 0.6}], "trapped_electrons": {"of_the_highest_filled_level": "In with 3 O has 34% (and gains 0.93 e)"}, "H's_wavenumbers_cm⁻¹": [3104, 1058, 983], "film's_change": {"furthest_move": "In by 1.33 Å", "move_over_0.5_Å": "2 In, 4 Zn and 5 O", "bonds_broken": "4 In–O, 1 Ga–O and 3 Zn–O", "bonds_made": "1 In–O and 4 Zn–O"}, "atoms_within_3.5_Å_xyz": "H 0.00 0.00 0.00; O 0.74 -0.46 -0.48; O -1.40 0.53 0.77; Zn -1.76 1.28 -1.06; Zn 1.54 -1.12 1.52; In -0.29 -2.38 -0.93; O 1.43 0.74 2.18; In 1.62 0.80 -2.13; O -0.04 2.18 -1.74; In -0.38 1.64 2.24; O 0.64 -2.86 0.97; O -2.47 -1.99 -0.29; O -2.30 -0.03 -2.41; O -0.59 3.18 0.89; In -3.02 -0.58 1.41; O 3.06 1.38 -0.56", "formation_energy_eV": {"r²SCAN": -0.06, "HSE06": -0.24, "DD-PBE0": -0.57, "HISS": -0.41, "HSE06, relaxed": -0.28}, "notes": ["Here, in r²SCAN, the highest filled level lies over the conduction edge or within 0.3 eV of it, so in a larger cell the band may take its electrons.", "The film doesn't go back once this form is undone, but in r²SCAN stays 0.13 eV over where it began, which could hide a gain of its own."]}, {"hydrogen_is": "a hydroxyl", "hydrogen": [{"nearest_O_Å": 0.965, "next_O_Å": 2.69, "between_those_O_Å": 3.54, "nearest_O's_metals": "Zn at 2.13 Å (5 O), Zn at 2.21 Å (5 O), In at 2.21 Å (6 O)", "Bader_charge_e": 0.56}], "trapped_electrons": {"of_the_highest_filled_level": "In with 3 O has 24% (and gains 0.72 e), Zn with 3 O has 16% (and gains 0.34 e)", "closest_of_those_metals": "In–Zn at 2.71 Å, against 3.42 in the perfect film"}, "H's_wavenumbers_cm⁻¹": [3764, 808, 541], "film's_change": {"furthest_move": "O by 4.14 Å", "move_over_0.5_Å": "2 O", "bonds_broken": "2 In–O and 1 Zn–O", "bonds_made": "1 In–O and 2 Zn–O"}, "atoms_within_3.5_Å_xyz": "H 0.00 0.00 0.00; O -0.94 0.19 0.09; In -1.20 1.25 2.01; Zn -1.63 1.80 -1.13; Zn -2.09 -1.26 -1.12; O 2.09 -0.28 -1.67; O 0.16 2.46 -1.25; O -1.35 -2.57 0.05; Ga 1.48 1.51 -2.05; O 0.66 2.18 1.91; Zn 2.76 -1.22 0.16; O 2.36 -0.53 1.89; O 2.61 2.09 -0.23; O -1.10 -1.24 -2.92; O -0.24 -0.20 3.36", "formation_energy_eV": {"r²SCAN": 0.3, "HSE06": 0.17, "DD-PBE0": -0.17, "HISS": 0.06, "HSE06, relaxed": 0.13}, "notes": ["The film doesn't go back once this form is undone, but in r²SCAN stays 1.45 eV over where it began, which could hide a gain of its own."]}], "that_level_with_the_lower_of_H⁻_and_a_hydroxyl_beside_two_trapped_electrons_eV": {"r²SCAN": 0.7, "HSE06": 0.57, "DD-PBE0": 0.23, "HISS": 0.4, "HSE06, relaxed": 0.53}, "methods_agree_on_that_one's_sign": true, "note_on_it": "In r²SCAN it rests on a shallow trap, whose electrons the band may take in a larger cell.", "notes": ["The defect was undone at 42 minima of charge +1, and the film gained under 0.05 eV at each."], "run_times": ["rough r²SCAN relaxations of a search, in our DFT code, 56 runs (162 atoms): 16 to 81 s each on one H200.", "rough r²SCAN relaxations of a search, in our DFT code, 12 runs (162 atoms): 68 to 515 s each on 8 vCPUs (AMD EPYC, Intel Xeon).", "rough r²SCAN relaxations of a search, in our DFT code, 5 runs (161 to 162 atoms): 15 to 46 s each on one H100.", "r²SCAN single points at the search's sites, with the search for lower states, in our DFT code, 4 runs (162 atoms): 67 to 95 s each on one H200.", "r²SCAN relaxation and single point, in our DFT code, 9 runs (161 to 162 atoms): 13 to 25 s each on one H200.", "single points in HSE06, DD-PBE0, HISS, with the search for lower states, in our DFT code, 20 runs (161 to 162 atoms): 36 to 56 s each on one H200.", "HSE06 relaxation and single point, in our DFT code, 9 runs (161 to 162 atoms): 19 to 31 s each on one H200.", "single points in r²SCAN, HSE06, DD-PBE0, HISS, with the search for lower states, in our DFT code (161 atoms): 128 s on one H200.", "single points in HSE06, with the search for lower states, in our DFT code (161 atoms): 36 s on one H200.", "the whole cell's rough r²SCAN force constants, by finite differences, in our DFT code, 17 runs (162 atoms): 113 to 202 s each on one H200.", "the whole cell's rough r²SCAN force constants, by finite differences, in our DFT code, 8 runs (162 atoms): 123 to 161 s each on one H100.", "r²SCAN saddle search and single point, in our DFT code, 10 runs (162 atoms): 13 to 20 s each on one H200.", "HSE06 saddle search and single point, in our DFT code, 12 runs (162 atoms): 26 to 76 s each on one H200.", "r²SCAN saddle search and single point, in our DFT code, 2 runs (162 atoms): 14 to 15 s each on one H100.", "single points in HSE06, DD-PBE0, HISS, with the search for lower states, in our DFT code, 10 runs (162 atoms): 41 to 67 s each on one H100.", "the molecule H₂ in each method, in our DFT code (2 atoms): 104 s on one H200.", "r²SCAN saddle search and single point, in our DFT code, 7 runs (162 atoms): 214 to 662 s each on 8 vCPUs (AMD EPYC, Intel Xeon).", "HSE06 saddle search and single point, in our DFT code, 7 runs (162 atoms): 28 to 79 s each on one H100.", "r²SCAN force constants by finite differences, in our DFT code, 8 runs (162 atoms): 12 to 22 s each on one H200.", "rough r²SCAN relaxations of a search, in our DFT code, 107 runs (161 to 162 atoms): 106 to 2,490 s each on 4 vCPUs (AMD EPYC, Intel Xeon).", "r²SCAN relaxation and single point, in our DFT code, 4 runs (161 to 162 atoms): 145 to 348 s each on 8 vCPUs (AMD EPYC).", "HSE06 relaxation and single point, in our DFT code, 2 runs (162 atoms): 27 to 34 s each on one H100.", "r²SCAN force constants by finite differences, in our DFT code, 2 runs (162 atoms): 329 to 470 s each on 8 vCPUs (AMD EPYC)."]}